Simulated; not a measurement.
{"formula": "KPb2IrO6", "space_group": "Pnnm", "property": "electric field gradients and quadrupole couplings", "method": {"name": "r²SCAN", "program": "dft", "known_error": "These runs use the DFT code's usual PAW data, as the ground state did."}, "notes": ["The gradients are for atoms at rest. Vzz is the tensor's principal value of largest size. A coupling is the size of eQVzz/h, for the isotope's tabulated quadrupole moment Q (Stone, IAEA, INDC(NDS)-0833, 2021). A site's number counts its element's sites in the structure's order.", "Spin–orbit coupling is left out, which can move the gradients at and beside Pb and Ir. In our tests it moved some heavy elements' by next to nothing, and Bi's in Bi₂Se₃ by over half.", "We haven't compared a gradient at Pb with measurement, so the known error doesn't cover it.", "The gradient at Ir depends on how its open d shell is filled, which spin–orbit coupling, left out here, can change. In our tests on four salts of Fe with nearly degenerate d orbitals, the splittings were mostly 1.6 to 3 times too large.", "The remaining notes are on the crystal's structure and ground state.", "Without a U, r²SCAN can turn an insulating oxide or halide with moments into a metal.", "The magnetic orders were compared without spin–orbit coupling, which is strong on Ir, and can change which is lowest.", "r²SCAN can give a metal moments that are too large, or that the real one lacks, and can choose the wrong order."], "caution": "Some of these results are doubtful; see the notes after them.", "structure": {"cell": {"a": 5.674, "b": 6.342, "c": 8.321}, "sites": [["K", "2a", 0, 0, 0], ["Pb", "4f", 0, 0.5, 0.2182], ["Ir", "2b", 0, 0, 0.5], ["O", "4g", 0.2018, 0.3488, 0], ["O", "8h", 0.1402, 0.1752, 0.3356]], "relaxed_in": "r²SCAN", "starting_structure": "a calculated one from the Alexandria database"}, "values": {"sites": {"K": {"Vzz_1e21_V_per_m2": -5.45, "asymmetry": 0.33, "isotope": "39K", "quadrupole_coupling_size_MHz": 7.95, "highest_NQR_line_MHz": 4.04}, "Pb": {"Vzz_1e21_V_per_m2": -3.19, "asymmetry": 0.35}, "Ir": {"Vzz_1e21_V_per_m2": -6.02, "asymmetry": 0.45, "Vzz_axis": "towards a neighbouring O", "isotope": "191Ir", "quadrupole_coupling_size_MHz": 119, "highest_NQR_line_MHz": 61.4}, "O1": {"Vzz_1e21_V_per_m2": -5.21, "asymmetry": 0.86, "isotope": "17O", "quadrupole_coupling_size_MHz": 3.22, "highest_NQR_line_MHz": 0.871}, "O2": {"Vzz_1e21_V_per_m2": -8.99, "asymmetry": 0.12, "isotope": "17O", "quadrupole_coupling_size_MHz": 5.56, "highest_NQR_line_MHz": 1.66}}}, "ground_state": {"method": "r²SCAN", "program": "dft", "energy_above_hull_meV_per_atom": 31, "magnetic_order": "antiferromagnetic"}, "notes_on_the_results": {"notes": ["By Löwdin's projections in the DFT code, Ir's d orbitals hold 6.66 electrons, and dxy + dx²−y² − (dxz + dyz)/2 − dz² is −0.10, with z along the axis of Vzz. These counts move charge from anions to cations, so they compare only between sites with like neighbours, and to about 0.03 electron. A positive imbalance makes Vzz more positive, but uneven p orbitals, which aren't counted, often outweigh it.", "The gradient at Ir is less sure than the known error says.", "At K, Pb, O1 and O2, a coarser mesh of k-points may change the gradient by up to a quarter, or by 0.04 × 10²¹ V/m² where it is small.", "The gradients are those of the magnetic state, whose order, uneven filling of the orbitals or slight distortion can give a site a gradient or an asymmetry that the structure's symmetry forbids. Where it makes a site's atoms differ, the largest is given. Vzz runs from −6.02 to −5.79 at Ir and from −3.19 to −2.80 at Pb. An NQR line leaves out the hyperfine field of that order, which would split it.", "Where the asymmetry is near 1, Vzz's sign and axis say little.", "The remaining notes are on the crystal's structure and ground state.", "The crystal's relaxation began in space group P2_1/c with 20 atoms in the primitive cell, and ended within 0.03 Å of the higher symmetry of space group Pnnm.", "In its magnetic order, a distortion shifts atoms by up to 0.02 Å, which is averaged out in the structure that is given."]}, "run_times": {"this_property": ["r²SCAN single point with electric field gradients (40 atoms, 160 k-points, spin-polarised): 93 s on 16 vCPUs (Intel Xeon).", "r²SCAN single point with electric field gradients on a coarser k-mesh as a check (40 atoms, 96 k-points, spin-polarised): 1.9 min on 16 vCPUs (Intel Xeon).", "r²SCAN single point (40 atoms, 150 k-points, spin-polarised): 6.0 min on 16 vCPUs (Intel Xeon).", "Together these used 2.5 vCPU-hours."]}}